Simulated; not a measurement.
{"formula": "Ca2Pd(PO4)2", "space_group": "C2/m", "property": "effective masses", "method": {"name": "r²SCAN without spin–orbit coupling or phonons, as the bare bands' conductivity masses, averaged over each edge's carriers at 300 K", "program": "The DFT code and BoltzTraP2 26.3.1"}, "notes": ["A carrier's mass is the harmonic mean over directions.", "The distance to the next band is the least at one k-point, among the states within 0.1 eV of the edge.", "Values are capped at 50 mₑ. A heavier mass is only rough, and the interpolation's noise can make it far too light.", "Coordinates of k are in the reciprocal axes of the conventional cell.", "The remaining notes are on the crystal's structure and ground state.", "In our tests on compounds of Rh, Ir, Pd, Pt or Au with oxygen or a halogen, the gap in r²SCAN was typically 30 to 50% narrower than HSE06's, which may itself be too wide."], "caution": "Some of these results are doubtful; see the notes after them.", "structure": {"cell": {"a": 11.203, "b": 5.095, "c": 6.298, "beta": 107.99}, "sites": [["Ca", "4i", 0.3349, 0, 0.2786], ["Pd", "2a", 0, 0, 0], ["P", "4i", 0.3465, 0, 0.7756], ["O", "4i", 0.2147, 0, 0.6108], ["O", "4i", 0.4478, 0, 0.6629], ["O", "8j", 0.1425, 0.258, 0.0656]], "relaxed_in": "r²SCAN", "starting_structure": "a calculated one, made by putting other elements into a structure from the Materials Project or the Crystallography Open Database and relaxing it with the learned potential PET-OMat"}, "values": {"electron_mass_mₑ": 2.4, "electron_masses_by_direction_mₑ": {"along b": 0.83, "at 15° from the normal to the bc plane": "over 50", "at 15° from c": "over 50"}, "electron_density_of_states_mass_mₑ": 9.7, "effective_density_of_conduction_states_at_300_K_per_cm3": 7.6e+20, "conduction_bottom_at": "near k = (0, 0.49, 0.5)", "distance_to_the_next_conduction_band_eV": 3.92, "hole_mass_mₑ": 5.2, "hole_masses_by_direction_mₑ": {"along b": 1.8, "at 12° from [101]": "over 50", "at 21° from [10−1]": "over 50"}, "hole_density_of_states_mass_mₑ": 16, "effective_density_of_valence_states_at_300_K_per_cm3": 1.7e+21, "valence_top_at": "zone-boundary point k = (0.5, 0.5, 0)", "distance_to_the_next_valence_band_eV": 0.12}, "ground_state": {"method": "r²SCAN", "program": "dft", "energy_above_hull_meV_per_atom": 37, "magnetic_order": "none"}, "notes_on_the_results": {"notes": ["Electrons, whose edge lies at a point near k = (0, 0.49, 0.5): 0.83 mₑ along b, 63 at 15° from the normal to the bc plane and 86 at 15° from c, with a harmonic mean of 2.44. Their density-of-states mass, with all bands and valleys, is 9.73 mₑ. At the edge's own wavevector, the next band lies 4.06 eV higher. Among the states within 0.1 eV of the edge, that vertical distance falls to about 3.92 eV.", "The valence band comes within 0.02 eV of its top at a point near k = (0, 0.49, 0.5) too.", "Holes, whose edge lies at the zone-boundary point k = (0.5, 0.5, 0): 1.76 mₑ along b, 410 at 12° from [101] and 1300 at 21° from [10−1], with a harmonic mean of 5.25. Their band comes within 0.02 eV of that edge at a point near k = (0, 0.49, 0.5), where the gap counts as direct. Their density-of-states mass, with all bands and valleys, is 16.4 mₑ. At the edge's own wavevector, the next band lies 0.20 eV lower. Among the states within 0.1 eV of the edge, that vertical distance falls to about 0.12 eV.", "The gap of these bands, 2.01 eV, is well under HSE06's with spin–orbit coupling, 3.65, so their edges may be other states than the real ones, or have other shapes."], "on_the_method": {"known_error": "We have no test on bands as narrow as its holes', whose masses depend strongly on the functional, and whose real carriers often hop as small polarons."}}, "run_times": {"this_property": ["r²SCAN single point with band energies, 2 runs (13 atoms, 50 k-points): 8 s (bands at 2 k-points) and 16 s (bands at 88 k-points) on 4 vCPUs (AMD EPYC).", "r²SCAN single point with band energies, 4 runs (13 atoms, 50 k-points): from 14 s (bands at 275 k-points) to 31 s (bands at 320 k-points) on 16 vCPUs (AMD EPYC), summing to 74 s.", "BoltzTraP2, band interpolation and Boltzmann transport (13 atoms, 4 bands, 600 irreducible k-points): 7 s on 4 vCPUs (AMD EPYC).", "Together these used 22 vCPU-minutes."]}}